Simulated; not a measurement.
{"formula": "AsSe2", "space_group": "C2", "property": "point defect", "of": {"defect": "Se vacancy", "site": ["Se", "4c", 0.0333, 0.2789, 0.932]}, "method": {"name": "DD-RSH-CAM supercell at one k-point, with the atoms held where r²SCAN+rVV10 left them after a search in PBEsol, and corrected for its size", "program": "VASP 6.6.1, with our DFT code for the band gap and the permittivities, and pydefect 0.10.1 for the correction", "known_error": "Seven anion vacancies' levels were 0.2 eV from measured ones on average."}, "notes": ["Charges from +2 to −2 were calculated, in a supercell of 48 atoms whose images lie 9.9 Å apart. There, at one mean-value k-point, away from Γ, VASP relaxed 17 defect structures with PBEsol, and then, with r²SCAN+rVV10, the best at each charge that the defect held. A relaxation stops, often at its first step in the second functional, once it is predicted to gain under 4 meV more in the first or 8 meV in the second, and that gain is counted. One that runs out of steps may have up to 50 meV left. The size correction (after Kumagai and Oba) uses a static permittivity of 7.4 to 18.3 by axis. Of three sites it is on the one that is lowest at a charge of 0, by 0.56 and 0.61 eV in PBEsol. Its other charges were started only there, and on another site its levels may differ. Of the four sites that Se has, only three were calculated.", "The remaining notes are on the crystal's structure and ground state.", "The gap in r²SCAN+rVV10 is typically 20 to 30% too narrow, by our tests."], "caution": "Some of these results are doubtful; see the notes after them.", "structure": {"cell": {"a": 15.449, "b": 4.167, "c": 11.925, "beta": 124.1}, "sites": [["As", "4c", 0.1322, 0, 0.4403], ["As", "4c", 0.1841, 0.9133, 0.059], ["Se", "4c", 0.0333, 0.2789, 0.932], ["Se", "4c", 0.0916, 0.3678, 0.5662], ["Se", "4c", 0.168, 0.7924, 0.8515], ["Se", "4c", 0.2039, 0.3793, 0.3512]], "relaxed_in": "r²SCAN+rVV10", "starting_structure": "a calculated one from the Alexandria database"}, "values": {"host_band_gap_eV": 1.83, "stable_charges": [2, 0, -2], "further_charges_may_be_stable": true, "transition_levels": [{"charges": "+2/0", "above_valence_band_eV": 0.29, "below_conduction_band_eV": 1.54}, {"charges": "0/-2", "above_valence_band_eV": 1.49, "below_conduction_band_eV": 0.34}]}, "ground_state": {"method": "r²SCAN+rVV10", "program": "our DFT code", "energy_above_hull_meV_per_atom": 15, "magnetic_order": "none"}, "notes_on_the_results": {"notes": ["From another starting structure this defect rearranged the whole cell, so a lower form exists, its energies are upper limits, and its levels may be wrong.", "VASP then ran DD-RSH-CAM on five of the defect's structures and on the perfect cell, with the atoms held. Those are the states that were stable in r²SCAN or might become so, and the hybrid hasn't tested any other charge. The valence-band top is the perfect cell's highest level, moved by r²SCAN's step from its k-point to the true top, and the gap of 1.8 eV is DD-RSH-CAM's by our DFT code. DD-RSH-CAM's share of exact exchange falls from 100% at short range to 10% at long range, which is the inverse of the crystal's electronic permittivity, and is half way between at 0.4 Å.", "As the Fermi level rises through the gap, the defect's charge goes from +2 to 0, then −2. (+2/0) lies 0.29 eV above the valence-band top and 1.54 eV below the conduction-band bottom. It takes more than one electron at once (negative U), and there the charge +1 lies 0.24 eV higher. (0/−2) lies 1.49 eV above the valence-band top and 0.34 eV below the conduction-band bottom. It takes more than one electron at once, but there the charge −1 lies 0.01 eV higher, so near that a negative U isn't shown.", "Counting from the valence-band top, the study from r²SCAN+rVV10's energies, in HSE06's gap of 1.8 eV, has (+2/0) at 0.07 eV; (0/−2) at 1.25 eV. That puts (+2/0) 1.69 eV and (0/−2) 0.52 eV below HSE06's conduction-band bottom.", "At a charge of 0, its nearest Se (at first 2.36 Å away) moves about 0.55 Å inwards, and its nearest As (at first 2.47 Å away) moves about 0.6 Å outwards. At a charge of −2, its nearest Se (at first 2.36 Å away) moves about 0.45 Å inwards, and its nearest As (at first 2.47 Å away) moves about 0.25 Å outwards. At a charge of +2, its nearest Se (at first 2.36 Å away) moves about 0.6 Å outwards, and its nearest As (at first 2.47 Å away) moves about 0.4 Å outwards.", "At a charge of +2, DD-RSH-CAM leaves a force of 0.7 eV/Å, net of any in the perfect cell, on an atom, so that state might gain up to some tenths of an eV by relaxing.", "That near the valence-band top, and at so high a charge, (+2/0) may not lie in the gap at all, given the error of the correction for the cell's size.", "The remark that a lower form exists rests on a run at a charge of −4, beyond the charges that were calculated here. So a further charge may be stable, but that doesn't show a lower form at any of these."]}, "run_times": {"this_property": ["Our DFT code, r²SCAN DFPT permittivity and Born charges with their ground state (12 atoms, 80 k-points, further k-points of its own for the field's response): 67 s on 16 vCPUs (AMD EPYC).", "Our DFT code, RPA@r²SCAN dielectric matrix at one q-point with its ground state (12 atoms, 3 k-points, 1,326 empty bands, 150 eV screening cutoff): 55 s on 16 vCPUs (AMD EPYC).", "Our DFT code, DD-RSH-CAM single point (12 atoms, 54 k-points): 3.3 min on 16 vCPUs (AMD EPYC).", "Our DFT code, DD-RSH-CAM's screened stand-in single point with band energies (12 atoms, 54 k-points, bands at 6 k-points): 5.1 min on 16 vCPUs (AMD EPYC).", "Our DFT code, r²SCAN single point, 2 runs (12 atoms): 17 s (36 k-points) and 41 s (120 k-points) on 4 vCPUs (AMD EPYC).", "Our DFT code, r²SCAN single point with band energies (12 atoms, 36 k-points, bands at 84 k-points): 17 s on 16 vCPUs (AMD EPYC).", "Our DFT code, r²SCAN single point with band energies, 4 runs (12 atoms): from 14 s (36 k-points, bands at 15 k-points) to 25 s (81 k-points, bands at 4 k-points) on 4 vCPUs (AMD EPYC), summing to 78 s.", "Our DFT code, HSE06 single point with band energies (12 atoms, 54 k-points, bands at 6 k-points): 4.5 min on 16 vCPUs (AMD EPYC).", "Our DFT code, r²SCAN DFPT Γ-point phonons, permittivity and Born charges with their ground state (12 atoms, 80 k-points, further k-points of its own for the field's response): 1.8 min on 16 vCPUs (AMD EPYC).", "pydefect, finite-size charge corrections, 20 runs: 2 to 3 s each on 4 vCPUs (AMD EPYC), summing to 51 s.", "Its runs, timed or not, include those on the perfect crystal, and the semilocal search for the defect's structures."]}}